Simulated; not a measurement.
{"formula": "Li2CoGeS4", "space_group": "Pc", "property": "electric field gradients and quadrupole couplings", "method": {"name": "r²SCAN", "program": "dft", "known_error": "In our tests on 74 crystals, none a known magnet or with a U, 83 quadrupole couplings lay typically 10% from the measured ones, but small ones can be far off, and in four salts with nearly degenerate d orbitals Fe's Mössbauer splittings were mostly 1.6 to 3 times too large."}, "notes": ["The gradients are for atoms at rest. Vzz is the tensor's principal value of largest size. A coupling is the size of eQVzz/h, for the isotope's tabulated quadrupole moment Q (Stone, IAEA, INDC(NDS)-0833, 2021). A site's number counts its element's sites in the structure's order.", "The gradients are those of the magnetic state, whose order, uneven filling of the orbitals or slight distortion can give a site a gradient or an asymmetry that the structure's symmetry forbids. Where it makes a site's atoms differ, the largest is given. An NQR line leaves out the hyperfine field of that order, which would split it.", "The remaining notes are on the crystal's structure and ground state.", "r²SCAN can choose the wrong magnetic order, or give one to a crystal that really has none."], "caution": "The crystal's structure or ground state is in some doubt; see the notes after the results.", "values": {"sites": {"Li1": {"Vzz_1e21_V_per_m2": 0.046, "asymmetry": 0.54, "isotope": "7Li", "quadrupole_coupling_size_MHz": 0.044, "highest_NQR_line_MHz": 0.023}, "Li2": {"Vzz_1e21_V_per_m2": -0.015, "asymmetry": 0.74, "isotope": "7Li", "quadrupole_coupling_size_MHz": 0.015, "highest_NQR_line_MHz": 0.008}, "Co": {"Vzz_1e21_V_per_m2": -1.52, "asymmetry": 0.67, "Vzz_axis": "at 24° to its shortest bond (to S)", "isotope": "59Co", "quadrupole_coupling_size_MHz": 15.5, "highest_NQR_line_MHz": 3.16}, "Ge": {"Vzz_1e21_V_per_m2": 0.46, "asymmetry": 0.75, "isotope": "73Ge", "quadrupole_coupling_size_MHz": 2.19, "highest_NQR_line_MHz": 0.348}, "S1": {"Vzz_1e21_V_per_m2": 14.5, "asymmetry": 0.4, "isotope": "33S", "quadrupole_coupling_size_MHz": 24.4, "highest_NQR_line_MHz": 12.5}, "S2": {"Vzz_1e21_V_per_m2": 14.5, "asymmetry": 0.42, "isotope": "33S", "quadrupole_coupling_size_MHz": 24.3, "highest_NQR_line_MHz": 12.5}, "S3": {"Vzz_1e21_V_per_m2": 14.0, "asymmetry": 0.38, "isotope": "33S", "quadrupole_coupling_size_MHz": 23.5, "highest_NQR_line_MHz": 12.0}, "S4": {"Vzz_1e21_V_per_m2": 14.1, "asymmetry": 0.41, "isotope": "33S", "quadrupole_coupling_size_MHz": 23.7, "highest_NQR_line_MHz": 12.2}}}, "structure": {"cell": {"a": 6.215, "b": 6.517, "c": 9.993, "beta": 128.37}, "sites": [["Li", "2a", 0, 0.1587, 0], ["Li", "2a", 0.2518, 0.331, 0.7559], ["Co", "2a", 0.7422, 0.3227, 0.2477], ["Ge", "2a", 0.494, 0.1767, 0.5021], ["S", "2a", 0.1271, 0.1913, 0.4937], ["S", "2a", 0.3919, 0.3198, 0.2673], ["S", "2a", 0.6178, 0.1478, 0.0121], ["S", "2a", 0.8394, 0.3428, 0.7341]], "relaxed_in": "r²SCAN", "starting_structure": "a calculated one from the Materials Cloud three-dimensional crystals database, as copied in the data set Massive Atomic Diversity"}, "ground_state": {"method": "r²SCAN", "program": "dft", "energy_above_hull_meV_per_atom": 0, "magnetic_order": "antiferromagnetic"}, "notes_on_the_results": {"notes": ["By Löwdin's projections, Co's d orbitals hold 7.45 electrons, and dxy + dx²−y² − (dxz + dyz)/2 − dz² is −0.07, with z along the axis of Vzz. These counts move charge from anions to cations, so they compare only between sites with like neighbours, and to about 0.03 electron. A positive imbalance makes Vzz more positive, but uneven p orbitals, which aren't counted, often outweigh it.", "The remaining notes are on the crystal's structure and ground state.", "Without a U, the gap in r²SCAN of a compound with moments on an open d shell can be several times too narrow."]}, "run_times": {"this_property": ["r²SCAN single point with electric field gradients (32 atoms, 60 k-points, spin-polarised): 83 s on 16 vCPUs (AMD EPYC).", "r²SCAN single point (32 atoms, 60 k-points, spin-polarised): 1.9 min on 16 vCPUs (AMD EPYC).", "Together these used 53 vCPU-minutes."]}}